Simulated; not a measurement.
{"formula": "UCo2", "space_group": "Fd-3m", "property": "optical response and colour of a metal", "method": {"name": "r²SCAN", "program": "dft", "known_error": "In our tests on 21 metals, its reflectance near 633 nm missed the measured one by 4 percentage points in the median, but by 19 to 28 in copper, TiN and AuAl₂, and in an earlier test by 38 in VN."}, "notes": ["The spectrum is that of independent particles, without local fields or spin–orbit coupling. The free electrons' damping isn't calculated, but taken as 0.1 eV. The transitions between bands are smeared by 0.1 eV, and their lifetimes, which would smooth peaks and dips, are left out.", "A reflectance is a flat surface's at normal incidence, and the colour is that of its mirror reflection in daylight. They and ε are means over polarisations. The film is free-standing and has that mean ε, and the sunlight is AM1.5G. The sphere is far smaller than the wavelength, and a value for a range is a mean over photon energy. The dip is the lowest clear local minimum from 390 to 750 nm, and its place is only rough.", "These are the figures of the magnetic order that is given, and can change much with that order. The plasma energy and colour can be far off if the moments are false. Correlation, which makes the electrons of a narrow f band heavier, is left out, so the real plasma energies are probably lower. r²SCAN misplaces the f levels of uranium, so the transitions from or to them are unreliable.", "The lowest plasmon is taken as the first energy at which ε₁ rises through zero with an ε₂ under 2, or under 5 if that zero is sharp. The strongest peak of energy loss can lie far higher. Over 8 eV ε₁ often grazes zero, so the plasmon can be many eV wide, and another zero could have counted. Its energy hasn't been tested against measurement.", "The remaining notes are on the crystal's structure and ground state.", "r²SCAN puts the magnetic metals Cr, Fe and Co too low in energy beside many of their compounds, so one that has been made can seem unstable, most of all where that element is among its competing phases.", "A partly filled 5f shell has several states in r²SCAN, and a calculation can end in one that is up to 0.1 eV per atom above the lowest, with another gap and another ranking of the magnetic orders. In our tests, r²SCAN's volumes for metals with moments on uranium ran from 4% too small to 7% too large.", "DFT can miss strong correlation in the 5f bands of uranium, so the real states at the Fermi level may be quite different.", "r²SCAN can give a metal moments that are too large, or that the real one lacks, and can choose the wrong order."], "caution": "The crystal's structure or ground state is in some doubt; see the notes after the results.", "values": {"unscreened_plasma_energy_of_free_electrons_eV": 3.13, "lowest_plasmon_eV": 11.74, "interband_onset_eV": null, "reflectance_percent": {"450 nm": 61, "550 nm": 61, "633 nm": 64, "650 nm": 66}, "permittivity_at_633_nm": {"ε1": -3.8, "ε2": 36}, "dip_in_reflectance": {"wavelength_nm": 550, "reflectance_percent": 61}, "interband_ε2": {"0.5 eV": 78, "0.75 eV": 85, "1 eV": 74, "1.25 eV": 67, "1.5 eV": 55, "2 eV": 36, "3 eV": 32, "5 eV": 10}, "plasmonic_quality_−ε1/ε2_at_633_nm": 0.1, "colour_CIELAB": {"L*": 83, "a*": 2, "b*": 0, "C*": 2}, "sunlight_absorbed_by_an_opaque_piece_percent": 34, "daylight_through_a_10_nm_film_percent": 12, "absorption_of_a_small_sphere_in_water_um2_per_um3": {"400 to 700 nm": 7.9, "700 to 1350 nm": 2.3}, "mean_interband_ε2_from_800_to_2500_nm": 72}, "structure": {"origin_choice": 2, "cell": {"a": 6.883}, "sites": [["U", "8a", 0.125, 0.125, 0.125], ["Co", "16d", 0.5, 0.5, 0.5]], "relaxed_in": "r²SCAN", "starting_structure": "a measured one from the Crystallography Open Database"}, "ground_state": {"method": "r²SCAN", "program": "dft", "energy_above_hull_meV_per_atom": 10, "magnetic_order": "ferrimagnetic"}, "notes_on_the_results": {"notes": ["The DFT code found the electrons' ground state again for the spectrum, with its own PAW datasets, at the structure that an earlier build had relaxed. The spectrum's ε₁ includes, at each photon energy, the part from the empty bands above those that are summed, and from the atoms' cores where their datasets allow that.", "The mean ε₁ first rises through zero at 0.29 eV, but with an ε₂ of 112 that is too damped to count as a plasmon. The lowest zero that is sharp, or has little loss, is the plasmon at 11.74 eV.", "The mean ε₂ of the transitions between bands is already over 1 at 0.3 eV, the lowest energy that is looked at, so no onset is given. A clear window, in which it stays under 1 just above the plasmon, is looked for only where the plasmon lies under 5 eV.", "The absorption of a small sphere of it in water has no strong, clear peak between 0.5 and 5 eV, but rises to 43 μm² per μm³ by 5 eV. The sphere's plasmon needs ε₁ near −3.5 and a small ε₂.", "ε₁ only grazes zero at the plasmon of 11.74 eV, so a small change in ε₁ would remove that crossing. At energies just above the plasmon it stays under 0.03, and it turns negative again at 11.86 eV. Its widest positive stretch after that is from 15.53 eV to 22.79 eV.", "The remaining notes are on the crystal's structure and ground state.", "Learned potentials relaxed some other structures of this formula and put them higher, and DFT didn't calculate them, so one may still be lower.", "The ground state's moments on uranium are the spins alone, without the orbital moments that spin–orbit coupling brings. The real moments on uranium, and their order, may be quite different, and in many such metals they vanish."]}, "run_times": {"this_property": ["r²SCAN single point with independent-particle optics (6 atoms, 10×10×10 k-mesh, 73 empty bands, k·p interpolation between the k-points, spin-polarised): 23 s on 16 vCPUs (Intel Xeon)."]}}